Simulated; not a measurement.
{"formula": "Y5SbSe5", "space_group": "C2/m", "property": "Bader charges", "method": {"name": "r²SCAN+rVV10, with Bader's analysis of the density", "program": "our DFT code", "known_error": "In our tests on over 100 crystals, our DFT code's and VASP's mean charges of an element differed by 0.01 e in the median, and by about 0.3 e at most, in perchlorates, where our DFT code's match a calculation with all the electrons."}, "notes": ["Sites are numbered by element in the order of the structure's list, and are given only where an element's atoms differ by 0.05 e or more.", "A Bader charge is not an oxidation state: in a salt it's usually smaller, and in an alloy it also counts how the atoms share the space.", "Our own script averages the atoms' charges, and gives any maximum of the density on a bond between two like atoms of a non-metal or metalloid to those atoms.", "Electrons between the atoms, as in an electride, count as an atom's unless the density has a maximum there.", "The values leave out spin–orbit coupling."], "structure": {"cell": {"a": 12.948, "b": 5.826, "c": 8.227, "beta": 108.24}, "sites": [["Y", "2a", 0, 0, 0], ["Y", "4i", 0.332, 0, 0.6569], ["Y", "4i", 0.3345, 0, 0.1784], ["Sb", "2b", 0, 0.5, 0], ["Se", "2d", 0, 0.5, 0.5], ["Se", "4i", 0.1644, 0, 0.3351], ["Se", "4i", 0.1708, 0, 0.8375]], "relaxed_in": "r²SCAN+rVV10", "starting_structure": "a calculated one from the Alexandria database"}, "values": {"mean_charges_e": {"Y": 1.81, "Sb": -1.86, "Se": -1.44}, "charges_of_unlike_sites_e": {"Y1": 1.76, "Y2": 1.81, "Y3": 1.83, "Se1": -1.37, "Se2": -1.46, "Se3": -1.44}, "mean_basin_volumes_Å3": {"Y": 15.8, "Sb": 38.6, "Se": 35.3}}, "ground_state": {"method": "r²SCAN+rVV10", "program": "our DFT code", "energy_above_hull_meV_per_atom": 26, "magnetic_order": "none"}, "run_times": {"this_property": ["Our DFT code, r²SCAN+rVV10 single point with Bader charges (11 atoms, 288 k-points): 19 s on 16 vCPUs (AMD EPYC)."]}}